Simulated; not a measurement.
{"formula": "BaGa2Se4", "space_group": "Cccm", "property": "band gap under pressure", "method": {"name": "r²SCAN+rVV10, from cells of slightly less and more volume with the shape and atoms relaxed, at 0 K", "program": "dft", "known_error": "In our tests of r²SCAN on nine mostly stiff crystals without moments, the gap's dE/d ln V was on average 1.0 eV from the measured one and its dE/dP 7 meV per GPa, though a soft crystal's error per GPa can be many times that."}, "notes": ["The remaining notes are on the crystal's structure and ground state.", "The gap in r²SCAN+rVV10 is typically 20 to 30% too narrow, by our tests."], "caution": "Some of these results are doubtful; see the notes after them.", "structure": {"cell": {"a": 6.269, "b": 11.285, "c": 11.334}, "sites": [["Ba", "4a", 0, 0, 0.25], ["Ga", "8l", 0.0007, 0.2573, 0], ["Se", "8k", 0.25, 0.25, 0.163], ["Se", "8l", 0.2405, 0.9131, 0]], "relaxed_in": "r²SCAN+rVV10", "starting_structure": "a calculated one from the Materials Project"}, "values": {"gap_slope_with_pressure_meV_per_GPa": -31.4, "gap_slope_with_log_volume_eV": 0.99, "least_direct_gap_slope_with_log_volume_eV": 0.75, "hydrostatic_bulk_modulus_GPa": 31.6}, "ground_state": {"method": "r²SCAN+rVV10", "program": "dft", "energy_above_hull_meV_per_atom": 0, "band_gap_eV": 2.21, "magnetic_order": "none"}, "notes_on_the_results": {"notes": ["With 2% less and more volume (steps of 0.02 in ln V), and the shape and atoms relaxed, the pressure changes by +0.66 and −0.60 GPa, which is a bulk modulus of 31.6 GPa. Each 1% of volume changes a by 0.20%, b by 0.39% and c by 0.41%.", "The r²SCAN+rVV10 gap changes by −19 meV when squeezed and by +20 meV when stretched, so dE/d ln V is 0.99 eV and dE/dP is −31.4 meV per GPa.", "The least direct gap changes by −15 meV when squeezed and by +15 meV when stretched, so its dE/d ln V is 0.75 eV and its dE/dP is −23.9 meV per GPa.", "A slope of under 1 eV in the volume is within the method's error, so even its sign is unsure."]}, "run_times": {"this_property": ["r²SCAN+rVV10 relaxation in a fixed cell, 6 runs (14 atoms, 108 k-points): from 12 s (1 step) to 19 s (4 steps) on 16 vCPUs (AMD EPYC), summing to 94 s.", "r²SCAN+rVV10 single point with band energies, 3 runs (14 atoms, 24 k-points, bands at 23 k-points): 6 to 7 s each on 16 vCPUs (AMD EPYC), summing to 20 s.", "Together these used 30 vCPU-minutes."]}}